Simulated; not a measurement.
{"formula": "TbN", "space_group": "Fm-3m", "property": "the elastic constants, and the bulk, shear and Young's moduli", "method": {"name": "small strains, starting from the crystal as relaxed in MS2", "program": "VASP 6.6.1", "run_in": "MS2", "as_run": ["VASP strained the relaxed crystal, in MS2."], "in_general": "The cell is strained slightly along each independent direction, its atoms are relaxed, and the elastic constants are read from the stresses, in the ground state's own method and magnetic order. The moduli are Hill's means for a dense polycrystal at 0 K. They say how a perfect crystal gives at first, and nothing of when it yields or breaks. Our DFT code, VASP or ABINIT gives the forces and stresses, and our own scripts fit the constants to them. Outside our DFT code they also relax the atoms, and they correct VASP's stress for its cutoff.", "caveats": ["Our PAW files hold the 4f electrons of Tb in the core, as those of a trivalent ion, so its 4f moments and levels are left out unless a method treats that shell by name."]}, "notes": ["VASP strained the relaxed crystal, in MS2."], "structure": {"cell": {"a": 4.896}, "sites": [["Tb", "4a", 0, 0, 0], ["N", "4b", 0.5, 0.5, 0.5]], "relaxed_in": "MS2", "starting_structure": "a measured one from the Crystallography Open Database"}, "values": {"bulk_modulus_in_GPa": 174, "shear_modulus_in_GPa": 127, "Young's_modulus_in_GPa": 307}, "notes_on_the_results": {"notes": ["Elastic constants in GPa (atoms relaxed under strains of about 2%): C₁₁ = 350, C₁₂ = 85.4, C₄₄ = 124.", "A polycrystal, by Hill's mean: bulk modulus 174 GPa, shear modulus 127 GPa, Young's modulus 307 GPa, Poisson's ratio 0.21."]}, "run_times": {"this_calculation": ["The learned potential PET-OMat, finite-difference Hessian to precondition DFT's relaxation, 2 runs (2 atoms): 1 s each on 4 vCPUs (Intel Xeon).", "VASP, MS2 relaxation in a fixed cell for the elastic constants, 2 runs (2 atoms, 24×24×24 k-mesh, 1 step): 2.3 to 2.6 min each on 16 vCPUs (AMD EPYC).", "Together these used 79 vCPU-minutes."]}}